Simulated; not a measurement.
{"material": "amorphous BaTiO₃ on GaN", "family": "amorphous insulators on GaN and silicon carbide", "design": {"channel": "GaN", "host": "Ti", "guest": "Ba", "share": 0.5, "nitrogen": 0}, "what": "one periodic stack of amorphous BaTiO₃ and GaN(0001), with two interfaces", "formula": "Ba20Ga120Ti20H18N120O69", "method": "Quenched from the melt with the learned potential PET-MAD, and partly relaxed in r²SCAN with the channel's inner planes held. The barriers use this stack's line-up, HSE06 edges for the channel, and dielectric-dependent PBE0 edges for the vibrating glass. The channel is two mirrored halves, whose backs are capped with hydrogen and face each other across a gap.", "check_against_measurements": {"summary": "Barriers for holes were compared with 18 photoemission values from three groups, mostly of simple oxides on GaN. A change of insulator within one group's values was 0.63 eV off, against 1.03 eV for predicting no change, but among the metal oxides alone it was hardly better than predicting no change. Barriers for electrons failed the same check (1.6 eV off, no better than no change), and oxynitrides, the interface's own dipole and the other properties are unchecked.", "properties": {"barrier for holes": {"bar": "missed, with an error in a change of 0.63 eV, where 0.5 was allowed and predicting no change gives 1.03", "least_change_taken_as_resolved": "0.65 eV"}}, "failed": {"barrier for electrons": "an error in a change of 1.63 eV, against a bar of 0.50 and 1.60 for predicting no change"}}, "known_limit": "Against 12 measured cases on GaN and SiC, ten of this method's conduction edges were within about 0.8 eV, as often high as low. MgO's was about 3 eV too low, and that of an oxide of Al and Ti 1.5 eV too high. So a change in the barrier for electrons between insulators was no better than predicting none.", "caveats": ["By our own rule, a cell is partly crystallised if its cations' strongest Bragg peak is over half a perfect crystal's. Glassy ones have 0.15 to 0.4 of it, and some lie between.", "The hybrid's gaps of these glasses can miss those of real films by about 2 eV either way. Silica's is 9.9 eV against a measured 8.9 (Afanas'ev and Stesmans, 2000), and MgO's barriers on GaN are 2.3 eV for holes and 0.1 for electrons, against a measured 1.2 and 2.8 (Supardan and colleagues, 2019)."], "against_photoemission": "This very pair wasn't compared. In the check's TiO₂ on GaN, the insulator's conduction edge over the channel's valence edge is 0.53 eV above one group's measured value, and the barrier for holes is 0.34 eV above one group's measured value. This design may miss by another amount.", "quench_ps": 13.8, "partly_crystallised": false, "strongest_bragg_peak_of_the_cations": 0.27, "barriers_ev": {"electrons": 1.789, "holes": 0.947}, "r2scan_gap_at_one_k_point_ev": 2.262, "largest_force_left_ev_angstrom": 0.116, "structure_from_learned_potential": {"lattice_angstrom": [[9.567, 5.524, 0.0], [-9.567, 5.524, 0.0], [0.0, 0.0, 49.001]], "sites_fractional": [["Ga", 0.0005, 0.4967, 0.5702], ["Ga", 0.1624, 0.8297, 0.5708], ["Ga", 0.9906, 0.9935, 0.5735], ["Ga", 0.1658, 0.3291, 0.5738], ["Ga", 0.3327, 0.6685, 0.5724], ["Ga", 0.3302, 0.1595, 0.5715], ["Ga", 0.4986, 0.4964, 0.5748], ["Ga", 0.6627, 0.8332, 0.5737], ["Ga", 0.4998, 0.0005, 0.5714], ["Ga", 0.6659, 0.3314, 0.5717], ["Ga", 0.8328, 0.6605, 0.5743], ["Ga", 0.8312, 0.1667, 0.571], ["N", 0.1659, 0.6643, 0.5587], ["N", 0.3309, 0.9956, 0.5588], ["N", 0.1611, 0.1601, 0.5602], ["N", 0.3327, 0.499, 0.5609], ["N", 0.4995, 0.8328, 0.5589], ["N", 0.4978, 0.3312, 0.5597], ["N", 0.6651, 0.6648, 0.562], ["N", 0.8273, 0.9974, 0.559], ["N", 0.6657, 0.1663, 0.5583], ["N", 0.833, 0.4978, 0.5586], ["N", 0.9934, 0.8294, 0.5597], ["N", 0.0022, 0.3297, 0.5592], ["Ga", 0.1671, 0.6665, 0.5191], ["Ga", 0.3333, 0.9996, 0.5192], ["Ga", 0.1652, 0.1656, 0.5201], ["Ga", 0.3335, 0.4998, 0.5204], ["Ga", 0.5006, 0.8334, 0.5195], ["Ga", 0.5, 0.3336, 0.5198], ["Ga", 0.6665, 0.6665, 0.5208], ["Ga", 0.8323, 0.9992, 0.5196], ["Ga", 0.6667, 0.1668, 0.519], ["Ga", 0.8331, 0.5002, 0.5193], ["Ga", 0.9982, 0.8328, 0.5199], ["Ga", 0.0007, 0.3325, 0.5194], ["N", 0.0, 0.5, 0.5065], ["N", 0.1667, 0.8333, 0.5065], ["N", 0.0, 0.0, 0.5065], ["N", 0.1667, 0.3333, 0.5065], ["N", 0.3333, 0.6667, 0.5065], ["N", 0.3333, 0.1667, 0.5065], ["N", 0.5, 0.5, 0.5065], ["N", 0.6667, 0.8333, 0.5065], ["N", 0.5, 0.0, 0.5065], ["N", 0.6667, 0.3333, 0.5065], ["N", 0.8333, 0.6667, 0.5065], ["N", 0.8333, 0.1667, 0.5065], ["Ga", 0.0, 0.5, 0.4666], ["Ga", 0.1667, 0.8333, 0.4666], ["Ga", 0.0, 0.0, 0.4666], ["Ga", 0.1667, 0.3333, 0.4666], ["Ga", 0.3333, 0.6667, 0.4666], ["Ga", 0.3333, 0.1667, 0.4666], ["Ga", 0.5, 0.5, 0.4666], ["Ga", 0.6667, 0.8333, 0.4666], ["Ga", 0.5, 0.0, 0.4666], ["Ga", 0.6667, 0.3333, 0.4666], ["Ga", 0.8333, 0.6667, 0.4666], ["Ga", 0.8333, 0.1667, 0.4666], ["N", 0.1667, 0.6667, 0.4535], ["N", 0.3333, 1.0, 0.4535], ["N", 0.1667, 0.1667, 0.4535], ["N", 0.3333, 0.5, 0.4535], ["N", 0.5, 0.8333, 0.4535], ["N", 0.5, 0.3333, 0.4535], ["N", 0.6667, 0.6667, 0.4535], ["N", 0.8333, 1.0, 0.4535], ["N", 0.6667, 0.1667, 0.4535], ["N", 0.8333, 0.5, 0.4535], ["N", 0.0, 0.8333, 0.4535], ["N", 1.0, 0.3333, 0.4535], ["Ga", 0.1667, 0.6667, 0.4136], ["Ga", 0.3333, 1.0, 0.4136], ["Ga", 0.1667, 0.1667, 0.4136], ["Ga", 0.3333, 0.5, 0.4136], ["Ga", 0.5, 0.8333, 0.4136], ["Ga", 0.5, 0.3333, 0.4136], ["Ga", 0.6667, 0.6667, 0.4136], ["Ga", 0.8333, 1.0, 0.4136], ["Ga", 0.6667, 0.1667, 0.4136], ["Ga", 0.8333, 0.5, 0.4136], ["Ga", 0.0, 0.8333, 0.4136], ["Ga", 1.0, 0.3333, 0.4136], ["N", 0.0, 0.5, 0.4005], ["N", 0.1667, 0.8333, 0.4005], ["N", 0.0, 0.0, 0.4005], ["N", 0.1667, 0.3333, 0.4005], ["N", 0.3333, 0.6667, 0.4005], ["N", 0.3333, 0.1667, 0.4005], ["N", 0.5, 0.5, 0.4005], ["N", 0.6667, 0.8333, 0.4005], ["N", 0.5, 0.0, 0.4005], ["N", 0.6667, 0.3333, 0.4005], ["N", 0.8333, 0.6667, 0.4005], ["N", 0.8333, 0.1667, 0.4005], ["Ga", 0.0, 0.5, 0.3606], ["Ga", 0.1667, 0.8333, 0.3606], ["Ga", 0.0, 0.0, 0.3606], ["Ga", 0.1667, 0.3333, 0.3606], ["Ga", 0.3333, 0.6667, 0.3606], ["Ga", 0.3333, 0.1667, 0.3606], ["Ga", 0.5, 0.5, 0.3606], ["Ga", 0.6667, 0.8333, 0.3606], ["Ga", 0.5, 0.0, 0.3606], ["Ga", 0.6667, 0.3333, 0.3606], ["Ga", 0.8333, 0.6667, 0.3606], ["Ga", 0.8333, 0.1667, 0.3606], ["N", 0.1667, 0.6667, 0.3475], ["N", 0.3333, 1.0, 0.3475], ["N", 0.1667, 0.1667, 0.3475], ["N", 0.3333, 0.5, 0.3475], ["N", 0.5, 0.8333, 0.3475], ["N", 0.5, 0.3333, 0.3475], ["N", 0.6667, 0.6667, 0.3475], ["N", 0.8333, 1.0, 0.3475], ["N", 0.6667, 0.1667, 0.3475], ["N", 0.8333, 0.5, 0.3475], ["N", 0.0, 0.8333, 0.3475], ["N", 1.0, 0.3333, 0.3475], ["H", 0.3333, 1.0, 0.3267], ["H", 0.1667, 0.1667, 0.3267], ["H", 0.3333, 0.5, 0.3267], ["H", 0.5, 0.8333, 0.3267], ["H", 0.6667, 0.6667, 0.3267], ["H", 0.6667, 0.1667, 0.3267], ["H", 0.8333, 0.5, 0.3267], ["H", 0.0, 0.8333, 0.3267], ["H", 1.0, 0.3333, 0.3267], ["Ga", 0.0004, 0.4967, 0.0009], ["Ga", 0.1609, 0.8274, 0.9993], ["Ga", 0.0006, 0.9991, 0.0007], ["Ga", 0.1681, 0.333, 0.0019], ["Ga", 0.3351, 0.6689, 0.0002], ["Ga", 0.3335, 0.1672, 0.9977], ["Ga", 0.5, 0.5009, 0.9977], ["Ga", 0.666, 0.8387, 0.9981], ["Ga", 0.5015, 0.9994, 0.9982], ["Ga", 0.6675, 0.3333, 0.0101], ["Ga", 0.8345, 0.6668, 0.9998], ["Ga", 0.8359, 0.1684, 0.9998], ["N", 0.1659, 0.6641, 0.0134], ["N", 0.3321, 0.9989, 0.0108], ["N", 0.1696, 0.166, 0.0133], ["N", 0.3363, 0.5016, 0.013], ["N", 0.5011, 0.8362, 0.0133], ["N", 0.4993, 0.3341, 0.013], ["N", 0.6659, 0.6685, 0.011], ["N", 0.8338, 0.0015, 0.013], ["N", 0.6673, 0.1654, 0.0139], ["N", 0.8351, 0.5007, 0.0146], ["N", 0.9984, 0.8314, 0.0137], ["N", 0.0008, 0.3318, 0.0135], ["Ga", 0.1673, 0.667, 0.0529], ["Ga", 0.3332, 0.9998, 0.0517], ["Ga", 0.167, 0.166, 0.053], ["Ga", 0.3342, 0.501, 0.0528], ["Ga", 0.5006, 0.8337, 0.0527], ["Ga", 0.4965, 0.3335, 0.0536], ["Ga", 0.6663, 0.6673, 0.0518], ["Ga", 0.8332, 0.9995, 0.0527], ["Ga", 0.6666, 0.1632, 0.054], ["Ga", 0.8363, 0.503, 0.0544], ["Ga", 0.0003, 0.8333, 0.053], ["Ga", 1.0, 0.3329, 0.0533], ["N", 0.0, 0.5, 0.0661], ["N", 0.1667, 0.8333, 0.0661], ["N", 0.0, 0.0, 0.0661], ["N", 0.1667, 0.3333, 0.0661], ["N", 0.3333, 0.6667, 0.0661], ["N", 0.3333, 0.1667, 0.0661], ["N", 0.5, 0.5, 0.0661], ["N", 0.6667, 0.8333, 0.0661], ["N", 0.5, 0.0, 0.0661], ["N", 0.6667, 0.3333, 0.0661], ["N", 0.8333, 0.6667, 0.0661], ["N", 0.8333, 0.1667, 0.0661], ["Ga", 0.0, 0.5, 0.106], ["Ga", 0.1667, 0.8333, 0.106], ["Ga", 0.0, 0.0, 0.106], ["Ga", 0.1667, 0.3333, 0.106], ["Ga", 0.3333, 0.6667, 0.106], ["Ga", 0.3333, 0.1667, 0.106], ["Ga", 0.5, 0.5, 0.106], ["Ga", 0.6667, 0.8333, 0.106], ["Ga", 0.5, 0.0, 0.106], ["Ga", 0.6667, 0.3333, 0.106], ["Ga", 0.8333, 0.6667, 0.106], ["Ga", 0.8333, 0.1667, 0.106], ["N", 0.1667, 0.6667, 0.1191], ["N", 0.3333, 1.0, 0.1191], ["N", 0.1667, 0.1667, 0.1191], ["N", 0.3333, 0.5, 0.1191], ["N", 0.5, 0.8333, 0.1191], ["N", 0.5, 0.3333, 0.1191], ["N", 0.6667, 0.6667, 0.1191], ["N", 0.8333, 1.0, 0.1191], ["N", 0.6667, 0.1667, 0.1191], ["N", 0.8333, 0.5, 0.1191], ["N", 0.0, 0.8333, 0.1191], ["N", 1.0, 0.3333, 0.1191], ["Ga", 0.1667, 0.6667, 0.159], ["Ga", 0.3333, 1.0, 0.159], ["Ga", 0.1667, 0.1667, 0.159], ["Ga", 0.3333, 0.5, 0.159], ["Ga", 0.5, 0.8333, 0.159], ["Ga", 0.5, 0.3333, 0.159], ["Ga", 0.6667, 0.6667, 0.159], ["Ga", 0.8333, 1.0, 0.159], ["Ga", 0.6667, 0.1667, 0.159], ["Ga", 0.8333, 0.5, 0.159], ["Ga", 0.0, 0.8333, 0.159], ["Ga", 1.0, 0.3333, 0.159], ["N", 0.0, 0.5, 0.1721], ["N", 0.1667, 0.8333, 0.1721], ["N", 0.0, 0.0, 0.1721], ["N", 0.1667, 0.3333, 0.1721], ["N", 0.3333, 0.6667, 0.1721], ["N", 0.3333, 0.1667, 0.1721], ["N", 0.5, 0.5, 0.1721], ["N", 0.6667, 0.8333, 0.1721], ["N", 0.5, 0.0, 0.1721], ["N", 0.6667, 0.3333, 0.1721], ["N", 0.8333, 0.6667, 0.1721], ["N", 0.8333, 0.1667, 0.1721], ["Ga", 0.0, 0.5, 0.212], ["Ga", 0.1667, 0.8333, 0.212], ["Ga", 0.0, 0.0, 0.212], ["Ga", 0.1667, 0.3333, 0.212], ["Ga", 0.3333, 0.6667, 0.212], ["Ga", 0.3333, 0.1667, 0.212], ["Ga", 0.5, 0.5, 0.212], ["Ga", 0.6667, 0.8333, 0.212], ["Ga", 0.5, 0.0, 0.212], ["Ga", 0.6667, 0.3333, 0.212], ["Ga", 0.8333, 0.6667, 0.212], ["Ga", 0.8333, 0.1667, 0.212], ["N", 0.1667, 0.6667, 0.2251], ["N", 0.3333, 1.0, 0.2251], ["N", 0.1667, 0.1667, 0.2251], ["N", 0.3333, 0.5, 0.2251], ["N", 0.5, 0.8333, 0.2251], ["N", 0.5, 0.3333, 0.2251], ["N", 0.6667, 0.6667, 0.2251], ["N", 0.8333, 1.0, 0.2251], ["N", 0.6667, 0.1667, 0.2251], ["N", 0.8333, 0.5, 0.2251], ["N", 0.0, 0.8333, 0.2251], ["N", 1.0, 0.3333, 0.2251], ["H", 0.3333, 1.0, 0.2459], ["H", 0.1667, 0.1667, 0.2459], ["H", 0.3333, 0.5, 0.2459], ["H", 0.5, 0.8333, 0.2459], ["H", 0.6667, 0.6667, 0.2459], ["H", 0.6667, 0.1667, 0.2459], ["H", 0.8333, 0.5, 0.2459], ["H", 0.0, 0.8333, 0.2459], ["H", 1.0, 0.3333, 0.2459], ["Ba", 0.8313, 0.1007, 0.7594], ["O", 0.0553, 0.2325, 0.7841], ["O", 0.8233, 0.1808, 0.9623], ["O", 0.9416, 0.7668, 0.8266], ["O", 0.7307, 0.0952, 0.8181], ["O", 0.8533, 0.0266, 0.9189], ["O", 0.6891, 0.6624, 0.8755], ["Ti", 0.5851, 0.0887, 0.8001], ["Ti", 0.6529, 0.1796, 0.6349], ["Ba", 0.3104, 0.9707, 0.9309], ["Ba", 0.2816, 0.1951, 0.8675], ["O", 0.8758, 0.5479, 0.9157], ["Ti", 0.319, 0.0697, 0.6624], ["O", 0.4931, 0.4301, 0.8465], ["O", 0.187, 0.3214, 0.6118], ["O", 0.6817, 0.8303, 0.7846], ["O", 0.9307, 0.9726, 0.6094], ["Ti", 0.8968, 0.5889, 0.8209], ["O", 0.2362, 0.4591, 0.6944], ["Ba", 0.0158, 0.3274, 0.9142], ["Ti", 0.1712, 0.1591, 0.7801], ["O", 0.3124, 0.2406, 0.6607], ["O", 0.6475, 0.8468, 0.6127], ["O", 0.807, 0.3319, 0.652], ["Ba", 0.9858, 0.3277, 0.8269], ["O", 0.3515, 0.1964, 0.9601], ["O", 0.3308, 0.0546, 0.6982], ["Ba", 0.6877, 0.6729, 0.6482], ["O", 0.3519, 0.7139, 0.609], ["O", 0.6677, 0.8683, 0.961], ["O", 0.2828, 0.9558, 0.8708], ["O", 0.4868, 0.4759, 0.96], ["O", 0.5173, 0.017, 0.6088], ["O", 0.8201, 0.6133, 0.6113], ["O", 0.0194, 0.09, 0.7182], ["O", 0.1268, 0.9311, 0.6595], ["O", 0.4439, 0.7753, 0.9049], ["Ti", 0.9877, 0.6259, 0.9452], ["Ti", 0.4045, 0.6117, 0.6906], ["Ba", 0.0886, 0.9003, 0.7198], ["O", 0.6725, 0.4504, 0.7381], ["O", 0.3311, 0.8859, 0.6517], ["Ti", 0.6964, 0.0343, 0.9425], ["O", 0.3986, 0.5929, 0.786], ["Ba", 0.1972, 0.4646, 0.7496], ["O", 0.4529, 0.9063, 0.789], ["O", 0.998, 0.6175, 0.6534], ["O", 0.3125, 0.4803, 0.9187], ["O", 0.1207, 0.3402, 0.8658], ["Ba", 0.6649, 0.7, 0.7365], ["Ti", 0.4726, 0.8513, 0.6305], ["O", 0.3123, 0.2898, 0.7588], ["Ti", 0.3113, 0.3376, 0.9438], ["Ba", 0.6588, 0.3298, 0.9399], ["O", 0.4663, 0.7398, 0.6616], ["Ba", 0.5137, 0.9585, 0.6973], ["O", 0.1086, 0.9794, 0.7697], ["O", 0.5336, 0.0294, 0.9615], ["O", 0.0104, 0.8757, 0.9124], ["O", 0.18, 0.1861, 0.9185], ["Ti", 0.8785, 0.9963, 0.6953], ["O", 0.9723, 0.4779, 0.9636], ["O", 0.0063, 0.9932, 0.964], ["Ba", 0.2219, 0.9109, 0.8124], ["O", 0.7973, 0.4977, 0.7899], ["Ti", 0.138, 0.7918, 0.6421], ["O", 0.0616, 0.5985, 0.8231], ["Ti", 0.8667, 0.4858, 0.6273], ["O", 0.9978, 0.479, 0.6078], ["O", 0.7315, 0.9765, 0.7149], ["O", 0.8498, 0.8203, 0.6959], ["Ti", 0.3197, 0.6493, 0.9282], ["O", 0.9197, 0.3889, 0.7475], ["Ba", 0.0455, 0.7218, 0.8786], ["O", 0.836, 0.6335, 0.9633], ["O", 0.6574, 0.1146, 0.9135], ["O", 0.1372, 0.8192, 0.6074], ["O", 0.6889, 0.327, 0.6088], ["O", 0.4928, 0.1375, 0.8219], ["Ti", 0.8149, 0.0175, 0.6275], ["O", 0.5361, 0.5602, 0.6916], ["Ba", 0.6979, 0.7004, 0.9286], ["Ti", 0.3335, 0.3051, 0.6252], ["O", 0.9113, 0.077, 0.6603], ["O", 0.1525, 0.6387, 0.9195], ["O", 0.3293, 0.1593, 0.6093], ["O", 0.6468, 0.2048, 0.7691], ["O", 0.1319, 0.7942, 0.9624], ["Ba", 0.5261, 0.9922, 0.869], ["O", 0.4854, 0.4688, 0.6131], ["O", 0.8293, 0.1657, 0.6094], ["O", 0.6511, 0.0168, 0.6499], ["O", 0.2464, 0.1658, 0.813], ["O", 0.5165, 0.1657, 0.657], ["Ti", 0.6399, 0.4835, 0.8693], ["O", 0.5497, 0.371, 0.8981], ["O", 0.7914, 0.4825, 0.8503], ["O", 0.5222, 0.7788, 0.834], ["Ba", 0.4282, 0.3156, 0.712], ["Ti", 0.5058, 0.769, 0.797], ["Ba", 0.3703, 0.5645, 0.8647], ["O", 0.1781, 0.3326, 0.9642], ["Ba", 0.0575, 0.3569, 0.655], ["O", 0.431, 0.7062, 0.7216], ["Ti", 0.0114, 0.0207, 0.9284], ["Ba", 0.7854, 0.8695, 0.8375], ["O", 0.3514, 0.6889, 0.9634], ["Ti", 0.7688, 0.3919, 0.7584], ["Ba", 0.5021, 0.3765, 0.7973]]}, "structure_after_r2scan": {"lattice_angstrom": [[9.567, 5.524, 0.0], [-9.567, 5.524, 0.0], [0.0, 0.0, 49.001]], "sites_fractional": [["Ga", 0.0019, 0.4966, 0.5704], ["Ga", 0.1639, 0.8301, 0.5709], ["Ga", 0.9924, 0.9938, 0.5735], ["Ga", 0.1678, 0.3291, 0.5737], ["Ga", 0.3343, 0.6685, 0.5725], ["Ga", 0.3318, 0.1601, 0.5715], ["Ga", 0.4999, 0.4964, 0.5747], ["Ga", 0.6642, 0.8332, 0.5736], ["Ga", 0.5013, 0.0006, 0.5716], ["Ga", 0.6673, 0.3314, 0.5719], ["Ga", 0.8341, 0.66, 0.5743], ["Ga", 0.8328, 0.1668, 0.5711], ["N", 0.1673, 0.6645, 0.5588], ["N", 0.3326, 0.996, 0.5589], ["N", 0.1628, 0.1603, 0.5601], ["N", 0.3341, 0.4991, 0.5608], ["N", 0.5008, 0.8331, 0.559], ["N", 0.4995, 0.3314, 0.5597], ["N", 0.6666, 0.6648, 0.5619], ["N", 0.8288, 0.9977, 0.559], ["N", 0.6671, 0.1664, 0.5584], ["N", 0.8344, 0.4974, 0.5587], ["N", 0.9949, 0.8294, 0.5597], ["N", 0.0036, 0.3297, 0.5593], ["Ga", 0.1673, 0.6666, 0.5193], ["Ga", 0.3335, 0.9997, 0.5193], ["Ga", 0.1654, 0.1656, 0.5201], ["Ga", 0.3336, 0.4999, 0.5204], ["Ga", 0.5006, 0.8335, 0.5196], ["Ga", 0.5003, 0.3337, 0.5199], ["Ga", 0.6667, 0.6665, 0.5208], ["Ga", 0.8325, 0.9993, 0.5196], ["Ga", 0.6668, 0.1668, 0.5192], ["Ga", 0.8333, 0.5001, 0.5194], ["Ga", 0.9985, 0.8328, 0.5199], ["Ga", 0.0009, 0.3326, 0.5195], ["N", 0.0, 0.5, 0.5065], ["N", 0.1667, 0.8333, 0.5065], ["N", 0.0, 0.0, 0.5065], ["N", 0.1667, 0.3333, 0.5065], ["N", 0.3333, 0.6667, 0.5065], ["N", 0.3333, 0.1667, 0.5065], ["N", 0.5, 0.5, 0.5065], ["N", 0.6667, 0.8333, 0.5065], ["N", 0.5, 0.0, 0.5065], ["N", 0.6667, 0.3333, 0.5065], ["N", 0.8333, 0.6667, 0.5065], ["N", 0.8333, 0.1667, 0.5065], ["Ga", 0.0, 0.5, 0.4666], ["Ga", 0.1667, 0.8333, 0.4666], ["Ga", 0.0, 0.0, 0.4666], ["Ga", 0.1667, 0.3333, 0.4666], ["Ga", 0.3333, 0.6667, 0.4666], ["Ga", 0.3333, 0.1667, 0.4666], ["Ga", 0.5, 0.5, 0.4666], ["Ga", 0.6667, 0.8333, 0.4666], ["Ga", 0.5, 0.0, 0.4666], ["Ga", 0.6667, 0.3333, 0.4666], ["Ga", 0.8333, 0.6667, 0.4666], ["Ga", 0.8333, 0.1667, 0.4666], ["N", 0.1667, 0.6667, 0.4535], ["N", 0.3333, 1.0, 0.4535], ["N", 0.1667, 0.1667, 0.4535], ["N", 0.3333, 0.5, 0.4535], ["N", 0.5, 0.8333, 0.4535], ["N", 0.5, 0.3333, 0.4535], ["N", 0.6667, 0.6667, 0.4535], ["N", 0.8333, 1.0, 0.4535], ["N", 0.6667, 0.1667, 0.4535], ["N", 0.8333, 0.5, 0.4535], ["N", 0.0, 0.8333, 0.4535], ["N", 1.0, 0.3333, 0.4535], ["Ga", 0.1667, 0.6667, 0.4136], ["Ga", 0.3333, 1.0, 0.4136], ["Ga", 0.1667, 0.1667, 0.4136], ["Ga", 0.3333, 0.5, 0.4136], ["Ga", 0.5, 0.8333, 0.4136], ["Ga", 0.5, 0.3333, 0.4136], ["Ga", 0.6667, 0.6667, 0.4136], ["Ga", 0.8333, 1.0, 0.4136], ["Ga", 0.6667, 0.1667, 0.4136], ["Ga", 0.8333, 0.5, 0.4136], ["Ga", 0.0, 0.8333, 0.4136], ["Ga", 1.0, 0.3333, 0.4136], ["N", 0.0, 0.5, 0.4005], ["N", 0.1667, 0.8333, 0.4005], ["N", 0.0, 0.0, 0.4005], ["N", 0.1667, 0.3333, 0.4005], ["N", 0.3333, 0.6667, 0.4005], ["N", 0.3333, 0.1667, 0.4005], ["N", 0.5, 0.5, 0.4005], ["N", 0.6667, 0.8333, 0.4005], ["N", 0.5, 0.0, 0.4005], ["N", 0.6667, 0.3333, 0.4005], ["N", 0.8333, 0.6667, 0.4005], ["N", 0.8333, 0.1667, 0.4005], ["Ga", 0.0, 0.5, 0.3606], ["Ga", 0.1667, 0.8333, 0.3606], ["Ga", 0.0, 0.0, 0.3606], ["Ga", 0.1667, 0.3333, 0.3606], ["Ga", 0.3333, 0.6667, 0.3606], ["Ga", 0.3333, 0.1667, 0.3606], ["Ga", 0.5, 0.5, 0.3606], ["Ga", 0.6667, 0.8333, 0.3606], ["Ga", 0.5, 0.0, 0.3606], ["Ga", 0.6667, 0.3333, 0.3606], ["Ga", 0.8333, 0.6667, 0.3606], ["Ga", 0.8333, 0.1667, 0.3606], ["N", 0.1667, 0.6667, 0.3475], ["N", 0.3333, 1.0, 0.3475], ["N", 0.1667, 0.1667, 0.3475], ["N", 0.3333, 0.5, 0.3475], ["N", 0.5, 0.8333, 0.3475], ["N", 0.5, 0.3333, 0.3475], ["N", 0.6667, 0.6667, 0.3475], ["N", 0.8333, 1.0, 0.3475], ["N", 0.6667, 0.1667, 0.3475], ["N", 0.8333, 0.5, 0.3475], ["N", 0.0, 0.8333, 0.3475], ["N", 1.0, 0.3333, 0.3475], ["H", 0.3333, 1.0, 0.3267], ["H", 0.1667, 0.1667, 0.3267], ["H", 0.3333, 0.5, 0.3267], ["H", 0.5, 0.8333, 0.3267], ["H", 0.6667, 0.6667, 0.3267], ["H", 0.6667, 0.1667, 0.3267], ["H", 0.8333, 0.5, 0.3267], ["H", 0.0, 0.8333, 0.3267], ["H", 1.0, 0.3333, 0.3267], ["Ga", 0.0013, 0.4996, 0.0003], ["Ga", 0.1615, 0.8304, 0.9991], ["Ga", 0.001, 0.0019, 0.0006], ["Ga", 0.1686, 0.3361, 0.0017], ["Ga", 0.3355, 0.6714, 0.0007], ["Ga", 0.3336, 0.1712, 0.9975], ["Ga", 0.5004, 0.5044, 0.9976], ["Ga", 0.6669, 0.8432, 0.9982], ["Ga", 0.5015, 0.002, 0.9982], ["Ga", 0.6679, 0.3347, 0.0095], ["Ga", 0.8348, 0.6693, 0.9993], ["Ga", 0.8365, 0.1711, 0.0001], ["N", 0.166, 0.6668, 0.0133], ["N", 0.3323, 0.0022, 0.0108], ["N", 0.1699, 0.1691, 0.0133], ["N", 0.3369, 0.504, 0.0132], ["N", 0.5015, 0.839, 0.0135], ["N", 0.5003, 0.3371, 0.0128], ["N", 0.6668, 0.6719, 0.011], ["N", 0.8352, 0.0047, 0.0132], ["N", 0.6675, 0.167, 0.0141], ["N", 0.8357, 0.5029, 0.0141], ["N", 0.9986, 0.8337, 0.0135], ["N", 0.0016, 0.3353, 0.0135], ["Ga", 0.1672, 0.6673, 0.0528], ["Ga", 0.3331, 0.0002, 0.0516], ["Ga", 0.167, 0.1665, 0.0528], ["Ga", 0.3342, 0.5011, 0.0528], ["Ga", 0.5007, 0.8342, 0.0527], ["Ga", 0.4967, 0.3338, 0.0534], ["Ga", 0.6665, 0.6678, 0.0517], ["Ga", 0.8334, 1.0, 0.0526], ["Ga", 0.6665, 0.1636, 0.0539], ["Ga", 0.8364, 0.5032, 0.054], ["Ga", 0.0002, 0.8335, 0.0528], ["Ga", 0.0002, 0.3335, 0.0531], ["N", 0.0, 0.5, 0.0661], ["N", 0.1667, 0.8333, 0.0661], ["N", 0.0, 0.0, 0.0661], ["N", 0.1667, 0.3333, 0.0661], ["N", 0.3333, 0.6667, 0.0661], ["N", 0.3333, 0.1667, 0.0661], ["N", 0.5, 0.5, 0.0661], ["N", 0.6667, 0.8333, 0.0661], ["N", 0.5, 0.0, 0.0661], ["N", 0.6667, 0.3333, 0.0661], ["N", 0.8333, 0.6667, 0.0661], ["N", 0.8333, 0.1667, 0.0661], ["Ga", 0.0, 0.5, 0.106], ["Ga", 0.1667, 0.8333, 0.106], ["Ga", 0.0, 0.0, 0.106], ["Ga", 0.1667, 0.3333, 0.106], ["Ga", 0.3333, 0.6667, 0.106], ["Ga", 0.3333, 0.1667, 0.106], ["Ga", 0.5, 0.5, 0.106], ["Ga", 0.6667, 0.8333, 0.106], ["Ga", 0.5, 0.0, 0.106], ["Ga", 0.6667, 0.3333, 0.106], ["Ga", 0.8333, 0.6667, 0.106], ["Ga", 0.8333, 0.1667, 0.106], ["N", 0.1667, 0.6667, 0.1191], ["N", 0.3333, 1.0, 0.1191], ["N", 0.1667, 0.1667, 0.1191], ["N", 0.3333, 0.5, 0.1191], ["N", 0.5, 0.8333, 0.1191], ["N", 0.5, 0.3333, 0.1191], ["N", 0.6667, 0.6667, 0.1191], ["N", 0.8333, 1.0, 0.1191], ["N", 0.6667, 0.1667, 0.1191], ["N", 0.8333, 0.5, 0.1191], ["N", 0.0, 0.8333, 0.1191], ["N", 1.0, 0.3333, 0.1191], ["Ga", 0.1667, 0.6667, 0.159], ["Ga", 0.3333, 1.0, 0.159], ["Ga", 0.1667, 0.1667, 0.159], ["Ga", 0.3333, 0.5, 0.159], ["Ga", 0.5, 0.8333, 0.159], ["Ga", 0.5, 0.3333, 0.159], ["Ga", 0.6667, 0.6667, 0.159], ["Ga", 0.8333, 1.0, 0.159], ["Ga", 0.6667, 0.1667, 0.159], ["Ga", 0.8333, 0.5, 0.159], ["Ga", 0.0, 0.8333, 0.159], ["Ga", 1.0, 0.3333, 0.159], ["N", 0.0, 0.5, 0.1721], ["N", 0.1667, 0.8333, 0.1721], ["N", 0.0, 0.0, 0.1721], ["N", 0.1667, 0.3333, 0.1721], ["N", 0.3333, 0.6667, 0.1721], ["N", 0.3333, 0.1667, 0.1721], ["N", 0.5, 0.5, 0.1721], ["N", 0.6667, 0.8333, 0.1721], ["N", 0.5, 0.0, 0.1721], ["N", 0.6667, 0.3333, 0.1721], ["N", 0.8333, 0.6667, 0.1721], ["N", 0.8333, 0.1667, 0.1721], ["Ga", 0.0, 0.5, 0.212], ["Ga", 0.1667, 0.8333, 0.212], ["Ga", 0.0, 0.0, 0.212], ["Ga", 0.1667, 0.3333, 0.212], ["Ga", 0.3333, 0.6667, 0.212], ["Ga", 0.3333, 0.1667, 0.212], ["Ga", 0.5, 0.5, 0.212], ["Ga", 0.6667, 0.8333, 0.212], ["Ga", 0.5, 0.0, 0.212], ["Ga", 0.6667, 0.3333, 0.212], ["Ga", 0.8333, 0.6667, 0.212], ["Ga", 0.8333, 0.1667, 0.212], ["N", 0.1667, 0.6667, 0.2251], ["N", 0.3333, 1.0, 0.2251], ["N", 0.1667, 0.1667, 0.2251], ["N", 0.3333, 0.5, 0.2251], ["N", 0.5, 0.8333, 0.2251], ["N", 0.5, 0.3333, 0.2251], ["N", 0.6667, 0.6667, 0.2251], ["N", 0.8333, 1.0, 0.2251], ["N", 0.6667, 0.1667, 0.2251], ["N", 0.8333, 0.5, 0.2251], ["N", 0.0, 0.8333, 0.2251], ["N", 1.0, 0.3333, 0.2251], ["H", 0.3333, 1.0, 0.2459], ["H", 0.1667, 0.1667, 0.2459], ["H", 0.3333, 0.5, 0.2459], ["H", 0.5, 0.8333, 0.2459], ["H", 0.6667, 0.6667, 0.2459], ["H", 0.6667, 0.1667, 0.2459], ["H", 0.8333, 0.5, 0.2459], ["H", 0.0, 0.8333, 0.2459], ["H", 1.0, 0.3333, 0.2459], ["Ba", 0.8601, 0.1328, 0.7553], ["O", 0.0841, 0.2379, 0.7794], ["O", 0.8242, 0.1903, 0.9631], ["O", 0.9599, 0.7983, 0.8254], ["O", 0.7676, 0.1045, 0.8104], ["O", 0.8531, 0.0394, 0.9196], ["O", 0.6658, 0.6787, 0.8753], ["Ti", 0.6133, 0.1019, 0.7978], ["Ti", 0.6578, 0.1798, 0.6348], ["Ba", 0.3115, 0.9829, 0.9307], ["Ba", 0.2733, 0.2116, 0.8676], ["O", 0.8829, 0.5577, 0.9146], ["Ti", 0.3251, 0.072, 0.6625], ["O", 0.4725, 0.4455, 0.8462], ["O", 0.1903, 0.3205, 0.6116], ["O", 0.6286, 0.7548, 0.788], ["O", 0.9354, 0.9745, 0.6094], ["Ti", 0.9047, 0.6183, 0.8195], ["O", 0.2379, 0.4672, 0.6926], ["Ba", 0.0164, 0.3413, 0.9142], ["Ti", 0.2108, 0.1774, 0.7775], ["O", 0.3211, 0.2434, 0.6609], ["O", 0.6516, 0.8474, 0.6124], ["O", 0.8104, 0.3323, 0.6521], ["Ba", 0.0369, 0.3638, 0.8208], ["O", 0.35, 0.2057, 0.9601], ["O", 0.3378, 0.0538, 0.6983], ["Ba", 0.6917, 0.6737, 0.6478], ["O", 0.3562, 0.7104, 0.6093], ["O", 0.6711, 0.8803, 0.9617], ["O", 0.2899, 0.9737, 0.8724], ["O", 0.4887, 0.4848, 0.9599], ["O", 0.5191, 0.0155, 0.6089], ["O", 0.8236, 0.6137, 0.6112], ["O", 0.0276, 0.084, 0.7179], ["O", 0.1343, 0.9323, 0.6597], ["O", 0.4544, 0.7956, 0.9073], ["Ti", 0.9913, 0.6358, 0.9445], ["Ti", 0.4109, 0.6119, 0.6899], ["Ba", 0.0981, 0.8923, 0.7193], ["O", 0.7085, 0.4676, 0.733], ["O", 0.3365, 0.8824, 0.652], ["Ti", 0.6964, 0.0468, 0.9428], ["O", 0.3143, 0.6053, 0.7949], ["Ba", 0.216, 0.476, 0.7481], ["O", 0.4805, 0.9295, 0.7832], ["O", 0.0032, 0.6187, 0.6533], ["O", 0.3149, 0.4936, 0.9186], ["O", 0.1257, 0.3542, 0.8647], ["Ba", 0.6739, 0.7026, 0.7357], ["Ti", 0.4765, 0.8505, 0.6303], ["O", 0.3572, 0.3224, 0.7591], ["Ti", 0.3122, 0.3489, 0.9437], ["Ba", 0.6604, 0.3486, 0.9382], ["O", 0.4783, 0.7428, 0.6616], ["Ba", 0.5218, 0.9582, 0.6968], ["O", 0.1642, 0.0016, 0.7668], ["O", 0.5324, 0.0371, 0.9616], ["O", 0.0055, 0.8883, 0.9118], ["O", 0.1792, 0.199, 0.9185], ["Ti", 0.8871, 0.9928, 0.6949], ["O", 0.9789, 0.4886, 0.9629], ["O", 0.0071, 0.0006, 0.9639], ["Ba", 0.2468, 0.9289, 0.8122], ["O", 0.8365, 0.5474, 0.7848], ["Ti", 0.1445, 0.7925, 0.6422], ["O", 0.0546, 0.6099, 0.8291], ["Ti", 0.87, 0.4871, 0.6274], ["O", 0.0001, 0.4784, 0.6079], ["O", 0.7407, 0.9733, 0.7151], ["O", 0.8565, 0.8171, 0.6949], ["Ti", 0.3239, 0.6629, 0.9286], ["O", 0.9458, 0.4044, 0.7465], ["Ba", 0.0534, 0.7414, 0.8781], ["O", 0.8356, 0.638, 0.9626], ["O", 0.6664, 0.1375, 0.9144], ["O", 0.1434, 0.82, 0.6075], ["O", 0.6911, 0.3271, 0.609], ["O", 0.5253, 0.1432, 0.8226], ["Ti", 0.8187, 0.0176, 0.6273], ["O", 0.5393, 0.5566, 0.6914], ["Ba", 0.699, 0.7178, 0.9283], ["Ti", 0.3381, 0.307, 0.6254], ["O", 0.9149, 0.0767, 0.6601], ["O", 0.1597, 0.6562, 0.9188], ["O", 0.3347, 0.162, 0.6092], ["O", 0.6728, 0.242, 0.7707], ["O", 0.1333, 0.8028, 0.9623], ["Ba", 0.5333, 0.0151, 0.8704], ["O", 0.4889, 0.4705, 0.6129], ["O", 0.831, 0.166, 0.6095], ["O", 0.6555, 0.0163, 0.6497], ["O", 0.2745, 0.1802, 0.8115], ["O", 0.5226, 0.1653, 0.6575], ["Ti", 0.623, 0.5031, 0.8678], ["O", 0.5479, 0.3834, 0.8963], ["O", 0.7589, 0.509, 0.8431], ["O", 0.508, 0.8137, 0.8338], ["Ba", 0.459, 0.3168, 0.7118], ["Ti", 0.4759, 0.766, 0.7979], ["Ba", 0.3643, 0.5923, 0.8644], ["O", 0.179, 0.3425, 0.9642], ["Ba", 0.0606, 0.3568, 0.6538], ["O", 0.4374, 0.7037, 0.7216], ["Ti", 0.0111, 0.0335, 0.9285], ["Ba", 0.7719, 0.87, 0.8335], ["O", 0.3505, 0.6931, 0.9641], ["Ti", 0.7995, 0.4211, 0.7566], ["Ba", 0.5355, 0.3813, 0.8009]]}, "definitions": "The barrier for holes is the channel's valence edge less the insulator's, and that for electrons is the insulator's conduction edge less the channel's. By our own rule, the glass's valence edge passes over one filled level for every 20 anions, which in oxides usually puts it 0.2 to 0.7 eV under the highest, and with nitrogen can put it further. Its conduction edge passes over up to as many empty levels that are spread over fewer than ten atoms.", "run_times": ["r²SCAN and HSE06 on the channel's crystal (4 atoms): 11 s on 16 vCPUs (Intel Xeon).", "melt, quench and vibrations of the glass with PET-MAD, 6 runs (100 atoms): 1,839 to 3,179 s each on 4 vCPUs (AMD EPYC).", "r²SCAN relaxation of the glass in the DFT code, 6 runs (100 atoms): 161 to 1,033 s each on 16 vCPUs (AMD EPYC, Intel Xeon).", "levels of the glass in the DFT code, once with HSE06 and twice with dielectric-dependent PBE0, 6 runs (100 atoms): 462 to 707 s each on 16 vCPUs (AMD EPYC, Intel Xeon).", "melt and quench of the insulator on the channel with PET-MAD, 10 runs (277 atoms): 1,230 to 12,108 s each on 16 vCPUs (AMD EPYC, Intel Xeon).", "r²SCAN relaxation of the stack in the DFT code, 10 runs (367 atoms): 346 to 1,459 s each on 16 vCPUs (AMD EPYC, Intel Xeon)."]}